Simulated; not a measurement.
{"formula": "Pd2CuAg", "space_group": "R-3m", "property": "plasma frequency and Fermi velocity", "method": {"name": "r²SCAN", "program": "The DFT code and BoltzTraP2 26.3.1", "known_error": "In our tests on 28 metals, its plasma frequencies missed the measured ones by 13% in the median and were mostly too high, most of all in the magnets Fe and FeSn, at 1.7 and 2.6 times the measured."}, "notes": ["BoltzTraP2 interpolated the bands from 1064 irreducible k-points. The sums over the Fermi surface are at 300 K, without spin–orbit coupling. The plasma frequency is Drude's, unscreened. All electrons are taken to have one mean free path λ, which isn't calculated. Correlations that make electrons heavier are left out."], "structure": {"cell": {"a": 2.775, "c": 26.405}, "sites": [["Pd", "6c", 0, 0, 0.2556], ["Cu", "3a", 0, 0, 0], ["Ag", "3b", 0, 0, 0.5]], "relaxed_in": "r²SCAN", "starting_structure": "a calculated one from the Alexandria database"}, "values": {"plasma_frequency_eV": 6.35, "rms_fermi_velocity_1e5_m_per_s": 6.85, "resistivity_times_mean_free_path_1e-16_ohm_m2": 9.3, "lowest_plasma_frequency_eV": 5.68, "highest_plasma_frequency_eV": 6.65, "resistivity_times_mean_free_path_along_best_axis_1e-16_ohm_m2": 7.9, "resistivity_times_mean_free_path_along_worst_axis_1e-16_ohm_m2": 14.4}, "ground_state": {"method": "r²SCAN", "program": "dft", "energy_above_hull_meV_per_atom": 27, "magnetic_order": "none"}, "notes_on_the_results": {"notes": ["The plasma frequency is 6.65 eV in the ab plane and 5.68 along c, with a root mean square of 6.35. On their own k-mesh, these sums have 0.48 states per eV and atom at the Fermi level.", "The resistivity times λ is 7.90 × 10⁻¹⁶ Ω m² in the ab plane and 14.4 along c, with a harmonic mean of 9.30."]}, "run_times": {"this_property": ["r²SCAN single point with band energies, 4 runs (4 atoms, 784 k-points): from 11 s (bands at 140 k-points) to 17 s (bands at 320 k-points) on 4 vCPUs (AMD EPYC), summing to 54 s.", "r²SCAN single point with band energies (4 atoms, 784 k-points, bands at 1,064 k-points): 8 s on 16 vCPUs (AMD EPYC).", "BoltzTraP2, band interpolation and Boltzmann transport, 3 runs (4 atoms, 7 bands): from 12 s (338 irreducible k-points) to 18 s (1,064 irreducible k-points) on 4 vCPUs (Intel Xeon), summing to 43 s.", "Together these used 8.6 vCPU-minutes."]}}